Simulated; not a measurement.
{"formula": "Ti2Cr4Ge3C3", "space_group": "C2/c", "property": "altermagnetism and spin splitting", "method": {"name": "r²SCAN", "program": "dft", "known_error": "Its classing of a given order agreed with a second analysis for all 137 antiferromagnets in our tests, so it is as sure as the calculated order and structure."}, "notes": ["The remaining notes are on the crystal's structure and ground state.", "r²SCAN puts the magnetic metals Cr, Fe and Co too low in energy beside many of their compounds, so one that has been made can seem unstable, most of all where that element is among its competing phases.", "r²SCAN can give a metal moments that are too large, or that the real one lacks, and can choose the wrong order."], "structure": {"cell": {"a": 9.062, "b": 5.23, "c": 12.547, "beta": 103.98}, "sites": [["Ti", "8f", 0.0503, 0.0828, 0.9026], ["Cr", "8f", 0.1116, 0.4155, 0.0845], ["Cr", "8f", 0.2226, 0.417, 0.4154], ["Ge", "4e", 0, 0.5519, 0.25], ["Ge", "8f", 0.1824, 0.099, 0.2496], ["C", "4c", 0.25, 0.25, 0], ["C", "8f", 0.0839, 0.2517, 0.4999]], "relaxed_in": "r²SCAN", "starting_structure": "a calculated one from the Open Quantum Materials Database"}, "values": {"is_altermagnet": false, "largest_spin_moment_within_a_sphere_μB": 1.64, "best_other_order_less_best_altermagnet_meV_per_magnetic_atom": -116}, "ground_state": {"method": "r²SCAN", "program": "dft", "energy_above_hull_meV_per_atom": 4, "magnetic_order": "antiferromagnetic"}, "notes_on_the_results": {"notes": ["In the calculated order, spins are opposed in all of the Cr1–Cr1 pairs at 2.70 Å and in all of the Cr2–Cr2 pairs at 2.70 Å. An element's sites are numbered as they come in the structure. The real crystal's pattern can be another.", "It isn't an altermagnet, since an inversion takes one spin's atoms to the other's, which makes the two spins' bands the same at every k-point. Of the orders that were searched, the best altermagnet lies 116 meV per Cr higher. That compares the best order of each sort on the structure and k-points of the search's rougher runs, and so leaves out what each gains by relaxing."]}}